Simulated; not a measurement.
{"formula": "CaN2Br2", "space_group": "C2/m", "property": "orbital make-up of the electronic states", "method": {"name": "r²SCAN+rVV10, with Löwdin's projections of the states", "program": "our DFT code", "known_error": "In our tests on 61 crystals, our DFT code and VASP agreed within 0.05 eV on a centre and 1 point on a share nine times in ten, but another choice of orbitals often changes a share by 10 to 60% of itself, and typically moves a centre by 0.1 eV, or by 0.3 for an early metal's d and 0.7 for a metal's p."}, "notes": ["Our DFT code projects the states on free atoms' orbitals, made orthogonal by Löwdin's method, and our own script averages over energy, so counts and shares are approximate.", "A shell's centre is the mean energy of the middle 80% of its filled states, over all its element's atoms, and its marks are the means around their 10% and 90% points. Its count includes its share of the bonds, so a formally empty shell has one too.", "What a shell has below the lowest energy that is counted, as in the 2s bands of N, O and F, is left out, so its count can be short.", "Energies are from the valence-band top, and states are counted down to −12 eV. A shell may have gaps between its marks, so its centre is a mean and needn't be a level. Weight in a distant band can pull a mark far out, and the centre too.", "The shares of the highest filled and the lowest empty state are means over any states that are degenerate with them. Those within 0.3 eV can differ, since a flatter band nearby can outweigh that state.", "The rest of the states lies in shells that aren't named, such as most elements' outer s, or in no orbital, as between the atoms. Most metals' empty p shells aren't projected on, so their neighbours' counts and shares take in part of that weight.", "The empty d shell of Ca is projected on for the shares, and not for the counts.", "The d shell of Ca is wide enough to take in part of the neighbours' states, so its weight in the filled states can be too high.", "These states are calculated without spin–orbit coupling, which would split Br 4p.", "The remaining notes are on the crystal's structure and ground state.", "The gap in r²SCAN+rVV10 is typically 20 to 30% too narrow, by our tests."], "structure": {"cell": {"a": 7.282, "b": 4.215, "c": 9.461, "beta": 99.42}, "sites": [["Ca", "2a", 0, 0, 0], ["N", "4i", 0.0582, 0, 0.47], ["Br", "4i", 0.3691, 0, 0.1679]], "relaxed_in": "r²SCAN+rVV10", "starting_structure": "a calculated one from the Alexandria database"}, "values": {"filled_shells": {"N 2p": {"electrons_per_atom": 3.0, "centre_eV": -4.04, "lower_mark_eV": -5.8, "upper_mark_eV": -2.8}, "Br 4p": {"electrons_per_atom": 5.7, "centre_eV": -0.85, "lower_mark_eV": -1.7, "upper_mark_eV": -0.2}}, "shares_within_0.3_eV_of_the_valence_band_top_percent": {"Br 4p": 97, "Ca 3d": 1, "the rest": 1}, "shares_within_0.3_eV_of_the_conduction_band_bottom_percent": {"Ca 3d": 65, "N 2p": 22, "Br 4p": 4, "the rest": 9}, "shares_of_the_highest_filled_state_percent": {"Br 4p": 99, "the rest": 1}, "shares_of_the_lowest_empty_state_percent": {"Ca 3d": 71, "N 2p": 16, "Br 4p": 4, "the rest": 9}}, "ground_state": {"method": "r²SCAN+rVV10", "program": "our DFT code", "energy_above_hull_meV_per_atom": 9, "magnetic_order": "none"}, "run_times": {"this_property": ["Our DFT code, r²SCAN+rVV10 single point with density of states, 2 runs (5 atoms, 147 k-points, 1,350-point k-mesh for the density of states): 10 to 11 s each on 16 vCPUs (Intel Xeon).", "Of these, the runs added for the analysis of the shells (methods run: r²SCAN+rVV10) used 2.7 vCPU-minutes.", "Of these, the runs added for the analysis of the band edges (methods run: r²SCAN+rVV10) used 2.9 vCPU-minutes.", "A calculation may also rest on runs that weren't added for it."]}}